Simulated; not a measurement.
{"formula": "HfPtSn", "space_group": "F-43m", "property": "relaxed structure and ground state", "method": {"name": "PBE", "program": "dft", "in_general": "The crystal is relaxed with density functional theory in a plane-wave PAW code, using PBE, a GGA functional, with spin. DFT starts from a learned potential's guess (PET-MAD or PET-OMat) where that lies near the starting structure, and from the starting structure too where the guess goes far. A few collinear magnetic orders are tried wherever a moment survives, and the relaxation keeps the starting symmetry unless such an order lowers it. All this is at 0 K, for perfectly ordered crystals, without zero-point energy, spin–orbit coupling, a Hubbard U or long-range dispersion forces."}, "values": {"volume_Å3_per_atom": 21.71, "density_g_per_cm3": 12.55, "formation_energy_eV_per_atom": -0.959, "band_gap_eV": 0.89, "least_direct_gap_eV": 1.85, "magnetic_order": "none"}, "structure": {"cell": {"a": 6.387}, "sites": [["Hf", "4a", 0, 0, 0], ["Pt", "4c", 0.25, 0.25, 0.25], ["Sn", "4b", 0.5, 0.5, 0.5]], "relaxed_in": "PBE", "starting_structure": "a calculated one from the Open Quantum Materials Database", "before_relaxation": {"space_group": "F-43m", "cell": {"a": 6.37}, "sites": [["Hf", "4a", 0, 0, 0], ["Pt", "4c", 0.25, 0.25, 0.25], ["Sn", "4b", 0.5, 0.5, 0.5]]}}, "notes_on_the_results": {"notes": ["Relaxed HfPtSn: space group F-43m, 3 atoms in the primitive cell, 21.71 Å³ per atom, 12.55 g/cm³", "Neighbours: Hf has 4 Pt at 2.77 Å and 6 Sn at 3.19 Å. Pt has 4 Sn at 2.77 Å and 4 Hf at 2.77 Å. Sn has 4 Pt at 2.77 Å and 6 Hf at 3.19 Å.", "Formation energy: −0.959 eV per atom, from hcp Hf (space group P6_3/mmc), fcc Pt (space group Fm-3m) and grey Sn (space group Fd-3m).", "Magnetism: no moments survive from a start with parallel spins.", "Band gap (PBE): 0.89 eV, indirect, from Γ to X. The least direct gap is 1.85 eV, at X."]}, "run_times": {"this_calculation": ["The learned potential PET-MAD, first guess at the structure, which DFT may not use (3 atoms): 14 s on 4 vCPUs (AMD EPYC).", "PBE single point, 2 runs (3 atoms): 4 s (8×8×8 k-mesh) and 5 s (5×5×5 k-mesh, spin-polarised) on 4 vCPUs (AMD EPYC).", "PBE relaxation (3 atoms, 7×7×7 k-mesh, 4 steps): 5 s on 4 vCPUs (AMD EPYC).", "PBE single point with band energies, 5 runs (3 atoms, 7×7×7 k-mesh): from 3 s (bands at 11 k-points) to 5 s (bands at 72 k-points) on 4 vCPUs (AMD EPYC), summing to 19 s.", "Together these used 3.1 vCPU-minutes."]}}